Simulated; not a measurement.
{"film": "amorphous CaMgSi₂O₆", "guest": "Au", "method": "Plane-wave PAW DFT in our DFT code, at Γ, in fixed periodic cells with one added atom of the guest. Many starts were proposed by a learned potential, and r²SCAN found every structure here, with a cutoff of 330 eV, coarse grids and a held total spin. Energies are single points at those structures, with a free spin and the program's search for lower electronic states, in r²SCAN, r²SCAN+rVV10 and PBEsol at 570 eV, and in HSE06 and DD-PBE0 at 510 eV. (The cutoffs are smooth, and the program's warnings quote their upper ends, 10% higher.) Another method may prefer another site, spin or path than r²SCAN's. DD-PBE0 is PBE0 with 1/ε∞ of exact exchange, here 0.38. A full shell with a wide gap was tested for a magnetic state only in r²SCAN. There is no spin–orbit coupling, and no thermal or zero-point term. A cell's highest filled and lowest empty Kohn–Sham levels are given where they lie at the guest, shifted for its images, which can put them outside the gap.", "cells": "The film is modelled by 6 periodic cells, with no surface, which were chosen from 8 for a low energy, a wide gap and few dangling bonds. First the learned potential PET-MAD-S 1.6 quenched them from the melt at a median rate of about 70 K/ps, with springs to keep hot anions from pairing. r²SCAN, in an earlier build of our DFT code, then aged each by keeping whichever of over 100 local disturbances lowered it, and r²SCAN+rVV10 relaxed it to zero stress. This record uses 2 of them.", "check_against_measurements": "We found no measured energy of solution or charge level to check these against. Ten ions' bonds in silica, two silicate glasses and As₂Se₃ were a mean of 3.7% from those in X-ray absorption, and mostly too long, which missed our mark of 3%. The measured ions have compensating charges nearby, which these lack, and six are in a glass of another composition.", "known_errors": "Cells scatter by a median 0.14 eV, and in 10 trials another seed's first search moved the stablest energy by a mean of 0.15 eV (each about 6% of a typical one), and at worst by 0.65 eV. In cells four times as large, 9 energies at charge +1 moved by a mean of 0.02 eV (about 1%), 16 at +2 by 0.10 eV (2%), and 10 at higher charges by 0.25 eV (5%), and at worst by 0.53 eV. About a tenth of charged sites have a potential that is centred away from the guest, and can be further off. VASP's r²SCAN, at the same structures, differed from 21 energies of solution by a mean of 0.04 eV (1.5%). A search twice as hard found a site over 0.1 eV lower for 16 of 81 charges, and ended that much higher for 3. Real films have rarer and deeper sites, and other defects, than a few small cells do, and their density may differ.", "film_alone": {"atoms_in_a_cell": {"Ca": 11, "Mg": 11, "O": 66, "Si": 22}, "density_g_per_cm3": 2.88, "r²SCAN_permittivity_at_Γ_as_a_median_of_three_cells": {"static": 7.91, "optical": 2.63}, "gap_at_Γ_eV": {"r²SCAN": 4.8, "r²SCAN+rVV10": 4.7, "PBEsol": 4.13, "HSE06": 5.9, "DD-PBE0": 7.95}}, "definitions": "An energy of solution is that of moving one atom from its own crystal (fcc Au, relaxed in each semilocal method on a dense mesh), or from the vacuum, to the lowest site found in a cell. Any electrons go to or from the middle of that method's gap. A real contact sets another Fermi level, and each eV higher adds the charge × 1 eV, so a negative energy needn't mean that the metal dissolves. A charge is the whole cell's, and needn't be the guest's oxidation state. Its images are corrected by Kumagai and Oba's scheme. Charges from −1 to +3 were tried. A learned potential relaxed over 100 starts in a cell, in its voids and its bonds, and at each charge r²SCAN relaxed the lowest few and some others. In cell 1 r²SCAN also started from low sites found there for Ru, Ti and Mo. In cell 2 r²SCAN also started from low sites found there for Mo, Ir and Ru. The guest replaces no atom, so a slow reaction with the film could end lower. A charge has values only if r²SCAN leaves no loose electron, hole or spin in the film in at least half of the cells, though the film's own bonds may take up or give a pair of electrons. A level under 0 or over the gap lies in a band. Two of the film's atoms count as bonded up to 0.33 Å over their covalent radii's sum, unless both are Si, Ge, B or P and they share two or more N, O or C neighbours. A bond is listed as broken or made only if their distance also changes by over 0.5 Å, and a metal's contacts with metals, Si or Ge aren't listed.", "stablest_charge_at_mid-gap": {"r²SCAN": "+1", "r²SCAN+rVV10": "+1", "PBEsol": "+1", "HSE06": "+1", "DD-PBE0": "+1"}, "its_mean_energy_of_solution_eV": {"from_its_crystal": {"r²SCAN": 1.91, "r²SCAN+rVV10": 1.79, "PBEsol": 1.94}, "from_the_free_atom": {"r²SCAN": -1.52, "r²SCAN+rVV10": -2.03, "PBEsol": -1.8, "HSE06": -1.1, "DD-PBE0": -1.32}}, "references'_moments_μB": {"the_free_atom": 1.0}, "mean_charge_levels_over_the_valence_edge_eV": {"r²SCAN": {"+3/+1": 0.58, "+1/−1": 2.61}, "r²SCAN+rVV10": {"+3/+1": 0.58, "+1/−1": 2.61}, "PBEsol": {"+3/+1": 0.47, "+1/−1": 2.29}, "HSE06": {"+3/+1": 1.38, "+1/−1": 3.54}, "DD-PBE0": {"+3/+1": 2.56, "+1/−1": 4.82}}, "methods_agree_on": {"the_stablest_charge": true, "the_sign_from_its_crystal": true, "the_sign_from_the_free_atom": true}, "by_charge": {"−1": {"mean_from_its_crystal_eV": {"r²SCAN": 2.33, "r²SCAN+rVV10": 2.31, "PBEsol": 2.39}, "mean_from_the_free_atom_eV": {"r²SCAN": -1.09, "r²SCAN+rVV10": -1.51, "PBEsol": -1.35, "HSE06": 0.08, "DD-PBE0": 0.37}, "r²SCAN_lowest_sites": {"cell 1": {"from_its_crystal_eV": 2.07, "charge_correction_in_that_eV": 0.19, "film's_bonds_changed": {"broken": {"Ca–O": 12, "Mg–O": 3, "Si–O": 1}, "made": {"Ca–O": 7, "Mg–O": 6}}, "neighbours_Å": "Si 2.30, O 2.52, Mg 2.66, Ca 3.51", "guest's_Bader_charge_e": -0.75, "cell's_moment_μB": 0, "highest_filled_level": {"over_the_film's_valence_edge_eV": 1.23, "share_on_the_guest": 0.42}, "atoms_within_3.6_Å_of_the_guest_xyz": "Si 0.85 -2.09 0.44; O -1.40 2.00 0.62; Mg -0.57 0.94 2.42; O -0.90 -0.95 -2.40; O -2.81 -0.89 -0.10; O -2.07 1.38 -1.88; O -2.00 -0.36 2.37; Si -2.50 -1.47 1.34; O 1.19 1.98 2.28; O 0.59 -2.53 1.95; O 2.45 -2.13 0.15; Si -1.18 0.60 -2.98; O 0.31 1.29 -3.09; O 0.26 -3.33 -0.48; Si -2.55 2.16 -0.52; Ca 2.18 -0.09 -2.75; Mg 3.48 -0.48 0.37"}, "cell 2": {"from_its_crystal_eV": 2.6, "charge_correction_in_that_eV": 0.18, "film's_bonds_changed": {"broken": {"Ca–O": 7, "Mg–O": 7, "Si–O": 4}, "made": {"Ca–O": 8, "Mg–O": 8, "Si–O": 3}}, "neighbours_Å": "O 2.14, Si 2.29, Mg 2.61, Mg 2.75", "guest's_Bader_charge_e": -0.76, "cell's_moment_μB": 0, "atoms_within_3.6_Å_of_the_guest_xyz": "O 0.71 0.32 -2.00; Si -0.56 -0.77 2.08; Mg -1.80 -1.56 -1.07; Mg 1.98 -1.87 -0.37; O -0.58 2.71 0.22; O 2.83 -0.50 0.68; Si 1.40 1.74 -2.26; O -0.05 -2.37 2.18; O 0.43 -0.14 3.21; O -1.12 -3.12 -0.22; O -2.12 -0.79 2.54; Si -1.86 2.55 1.35; O -2.98 1.58 0.69; O 2.51 2.11 -1.16; O -1.31 -1.39 -2.93; O -1.20 2.01 2.70"}}}, "0": {"mean_from_its_crystal_eV": {"r²SCAN": 2.96, "r²SCAN+rVV10": 2.86, "PBEsol": 3.07}, "mean_from_the_free_atom_eV": {"r²SCAN": -0.47, "r²SCAN+rVV10": -0.95, "PBEsol": -0.66, "HSE06": 0.39, "DD-PBE0": 0.48}, "r²SCAN_lowest_sites": {"cell 1": {"from_its_crystal_eV": 2.91, "film's_bonds_changed": {"broken": {"Mg–O": 1}, "made": {"Mg–O": 1}}, "neighbours_Å": "O 2.24, Ca 2.93, Ca 3.12", "guest's_Bader_charge_e": -0.1, "cell's_moment_μB": 1.0, "guest's_Hirshfeld_moment_μB": 0.51, "highest_filled_level": {"over_the_film's_valence_edge_eV": 2.75, "share_on_the_guest": 0.48}, "lowest_empty_level": {"over_the_film's_valence_edge_eV": 3.71, "share_on_the_guest": 0.47}, "atoms_within_3.6_Å_of_the_guest_xyz": "O -1.77 1.35 -0.22; O 2.28 -1.49 -0.49; O -0.73 -2.72 -0.05; O 0.74 -0.52 -2.75; Ca -0.47 -1.75 2.30; Ca 2.10 2.31 -0.18; O 0.33 0.31 3.14; O 0.50 2.62 1.74; Si 1.95 -1.47 -2.05; Si 1.32 1.41 2.56; O 1.20 2.08 -2.14; Mg -1.44 2.70 1.21; O 2.66 0.97 1.75; Si -2.82 1.32 -1.42; Si 0.71 1.06 -3.19"}, "cell 2": {"from_its_crystal_eV": 3.0, "film's_bonds_changed": {"made": {"Ca–O": 2}}, "neighbours_Å": "O 2.31, Mg 2.67, Mg 2.79", "guest's_Bader_charge_e": -0.16, "cell's_moment_μB": 1.0, "guest's_Hirshfeld_moment_μB": 0.51, "highest_filled_level": {"over_the_film's_valence_edge_eV": 1.88, "share_on_the_guest": 0.49}, "lowest_empty_level": {"over_the_film's_valence_edge_eV": 2.86, "share_on_the_guest": 0.5}, "atoms_within_3.6_Å_of_the_guest_xyz": "O 1.32 1.90 -0.14; Mg 1.21 1.26 -2.02; O -1.28 -2.04 1.38; Mg 2.38 -1.37 -0.47; O -0.82 1.59 -2.18; O -1.40 0.39 2.42; Si -2.30 -0.82 1.78; O 1.23 -2.86 0.36; Si -0.36 -3.08 0.50; O 2.92 -0.54 1.35; O 0.82 -0.85 3.07; Si 0.70 3.15 0.65; O -0.63 2.88 1.48; O 2.90 0.30 -1.58; O -3.27 -0.37 0.63; O -1.02 -3.08 -1.00; O 0.79 -2.16 -2.75"}}}, "+1": {"mean_from_its_crystal_eV": {"r²SCAN": 1.91, "r²SCAN+rVV10": 1.79, "PBEsol": 1.94}, "mean_from_the_free_atom_eV": {"r²SCAN": -1.52, "r²SCAN+rVV10": -2.03, "PBEsol": -1.8, "HSE06": -1.1, "DD-PBE0": -1.32}, "r²SCAN_lowest_sites": {"cell 1": {"from_its_crystal_eV": 1.74, "charge_correction_in_that_eV": 0.16, "film's_bonds_changed": {"broken": {"Mg–O": 1}, "made": {"Mg–O": 2}}, "neighbours_Å": "O 2.01, O 2.05", "guest's_Bader_charge_e": 0.4, "cell's_moment_μB": 0, "atoms_within_3.6_Å_of_the_guest_xyz": "O -0.58 1.91 -0.24; O 0.23 -2.02 0.25; Si -1.39 -2.48 0.11; Si -1.80 1.88 -1.33; Ca 0.61 -1.28 2.59; O 1.66 -0.02 -2.53; O -2.25 -1.69 1.24; O -1.97 0.59 -2.31; O 3.11 -0.92 -0.24; O -1.82 -2.34 -1.43; Ca 0.15 -2.13 -2.68; O 1.27 0.82 3.15; Si 2.90 -0.92 -1.82; Mg -0.44 3.25 1.36"}, "cell 2": {"from_its_crystal_eV": 2.08, "charge_correction_in_that_eV": 0.07, "film's_bonds_changed": {"broken": {"Ca–O": 4, "Mg–O": 4, "Si–O": 1}, "made": {"Ca–O": 4, "Mg–O": 3}}, "neighbours_Å": "O 1.99, O 2.01", "guest's_Bader_charge_e": 0.39, "cell's_moment_μB": 0, "highest_filled_level": {"over_the_film's_valence_edge_eV": 0.01, "share_on_the_guest": 0.51}, "atoms_within_3.6_Å_of_the_guest_xyz": "O 1.15 -1.23 1.06; O -0.95 1.29 -1.21; O 0.54 -0.71 -2.57; Si -1.40 2.56 -0.34; Ca 1.66 1.00 2.27; Si 0.40 -1.78 2.40; Mg -1.16 0.32 -2.87; O -1.25 -1.77 2.25; O -0.05 3.10 0.44; Si 1.92 0.14 -2.60; O 1.61 1.74 -2.22; Mg 0.16 -2.59 -2.09; O -2.56 2.18 0.67; O 2.91 1.97 0.63"}}}, "+2": {"mean_from_its_crystal_eV": {"r²SCAN": 3.9, "r²SCAN+rVV10": 3.74, "PBEsol": 3.8}, "mean_from_the_free_atom_eV": {"r²SCAN": 0.48, "r²SCAN+rVV10": -0.07, "PBEsol": 0.07, "HSE06": 0.67, "DD-PBE0": 0.29}, "r²SCAN_lowest_sites": {"cell 1": {"from_its_crystal_eV": 4.02, "charge_correction_in_that_eV": 0.8, "film's_bonds_changed": {"broken": {"Ca–O": 3}, "made": {"Ca–O": 3}}, "neighbours_Å": "O 2.05, O 2.05, O 2.22", "guest's_Bader_charge_e": 0.86, "cell's_moment_μB": 1.0, "guest's_Hirshfeld_moment_μB": 0.51, "highest_filled_level": {"over_the_film's_valence_edge_eV": -0.58, "share_on_the_guest": 0.4}, "lowest_empty_level": {"over_the_film's_valence_edge_eV": 0.52, "share_on_the_guest": 0.51}, "atoms_within_3.6_Å_of_the_guest_xyz": "O -0.84 0.73 -1.72; O 0.45 -0.52 1.93; O 2.11 0.70 0.07; O 0.02 -2.83 -0.17; Si -0.92 -0.07 2.75; O 0.39 2.66 1.12; O -1.66 1.22 2.09; Si -1.46 -0.30 -2.78; Ca -0.40 2.95 -1.11; Si 3.14 -0.26 -0.72; O -1.54 -1.82 -2.22; Si -0.31 -2.84 -1.73; Ca 1.72 -2.59 1.33; Ca 2.14 1.52 2.19; O 2.97 -1.81 -0.39"}, "cell 2": {"from_its_crystal_eV": 3.79, "charge_correction_in_that_eV": 0.48, "film's_bonds_changed": {"broken": {"Ca–O": 1, "Mg–O": 4, "Si–O": 2}, "made": {"Mg–O": 5, "Si–O": 1}}, "neighbours_Å": "O 2.13, O 2.16, O 2.18, O 2.26", "guest's_Bader_charge_e": 0.9, "cell's_moment_μB": 1.0, "guest's_Hirshfeld_moment_μB": 0.52, "highest_filled_level": {"over_the_film's_valence_edge_eV": 0.34, "share_on_the_guest": 0.42}, "lowest_empty_level": {"over_the_film's_valence_edge_eV": 1.53, "share_on_the_guest": 0.52}, "atoms_within_3.6_Å_of_the_guest_xyz": "O -0.75 0.37 1.95; O 1.11 0.18 -1.85; O -0.20 2.12 -0.47; O -0.23 -2.22 0.31; Si 2.68 0.09 -1.33; Ca -0.74 -0.73 -2.84; Si -0.08 1.79 2.43; Si -1.66 2.46 -1.03; O 2.85 1.43 -0.29; O -1.89 1.35 -2.22; O 1.25 2.37 1.80; O 3.01 -1.28 -0.62; Mg 1.45 3.01 -0.08; O -3.26 -0.65 0.59; Si -0.90 -3.17 -0.83; O -2.74 2.09 0.17"}}}, "+3": {"mean_from_its_crystal_eV": {"r²SCAN": 5.55, "r²SCAN+rVV10": 5.33, "PBEsol": 5.12}, "mean_from_the_free_atom_eV": {"r²SCAN": 2.12, "r²SCAN+rVV10": 1.52, "PBEsol": 1.39, "HSE06": 2.04, "DD-PBE0": 1.52}, "r²SCAN_lowest_sites": {"cell 1": {"from_its_crystal_eV": 5.98, "charge_correction_in_that_eV": 1.81, "film's_bonds_changed": {"broken": {"Ca–O": 5, "Mg–O": 1, "Si–O": 1}, "made": {"Ca–O": 2, "Si–O": 1}}, "neighbours_Å": "O 1.98, O 2.02, O 2.04, O 2.06", "guest's_Bader_charge_e": 1.24, "cell's_moment_μB": 0, "lowest_empty_level": {"over_the_film's_valence_edge_eV": 0.8, "share_on_the_guest": 0.44}, "atoms_within_3.6_Å_of_the_guest_xyz": "O -0.99 1.53 0.77; O 0.85 -0.53 1.76; O -0.27 0.86 -1.83; O 0.69 -1.82 -0.70; O 2.55 1.40 -0.24; Si -0.11 -0.31 3.06; Mg -2.70 0.66 1.34; Ca 0.85 2.78 -1.08; O -1.65 -0.54 2.67; Si 0.30 -2.31 -2.20; Si -0.88 0.13 -3.13; O -0.99 -1.46 -2.82; Ca 2.49 -2.13 0.97; O -3.50 0.08 -0.29"}, "cell 2": {"from_its_crystal_eV": 5.11, "charge_correction_in_that_eV": 1.03, "film's_bonds_changed": {"broken": {"Ca–O": 13, "Mg–O": 8, "Si–O": 4}, "made": {"Ca–O": 14, "Mg–O": 12, "Si–O": 3}}, "neighbours_Å": "O 2.01, O 2.02, O 2.05, O 2.09", "guest's_Bader_charge_e": 1.23, "cell's_moment_μB": 0, "lowest_empty_level": {"over_the_film's_valence_edge_eV": 1.23, "share_on_the_guest": 0.43}, "atoms_within_3.6_Å_of_the_guest_xyz": "O 1.82 -0.69 -0.50; O -0.81 -1.55 1.01; O 0.59 1.61 -1.13; O -1.90 0.59 0.65; O -1.71 -0.55 -2.00; Si -2.36 -0.96 1.07; O 1.77 1.92 1.20; Si 1.82 2.38 -0.31; Mg -1.08 2.63 -1.42; Si 2.26 -0.93 -2.08; Mg -1.71 2.15 1.82; O -0.87 3.30 0.40; O 2.07 -1.74 2.14; O -0.21 1.72 2.99; O 1.38 -0.12 -3.18; Ca 3.36 0.37 1.23"}}}}, "run_times": ["the guest's starting places, by geometry alone, 2 runs: 9 to 10 s each on 4 vCPUs (AMD EPYC 9755).", "relaxations with a learned potential, and not DFT, 20 runs (111 atoms): 4 to 37 s each on one shared H100.", "relaxations at each charge, in r²SCAN at the searches' cutoff, in our DFT code, 2 runs (111 atoms): 118 to 155 s each on one H100.", "relaxations at each charge, in r²SCAN at the searches' cutoff, in our DFT code, 11 runs (111 atoms): 213 to 802 s each on 4 vCPUs (AMD EPYC 9755).", "single points in r²SCAN, then r²SCAN+rVV10, then PBEsol, with the search for lower states, in our DFT code, 12 runs (110 to 111 atoms): 50 to 295 s each on 8 vCPUs (AMD EPYC, AMD EPYC 9755, Intel Xeon).", "single points in HSE06, then DD-PBE0, with the search for lower states, in our DFT code, 2 runs (110 atoms): 20 to 23 s each on one H200.", "relaxations of the film with the guest taken out, in r²SCAN at the searches' cutoff, in our DFT code, 4 runs (110 atoms): 146 to 993 s each on 4 vCPUs (AMD EPYC 9755).", "single points in r²SCAN, with the search for lower states, in our DFT code, 4 runs (110 atoms): 120 to 235 s each on 8 vCPUs (AMD EPYC 9755).", "single points in HSE06, then DD-PBE0, with the search for lower states, in our DFT code, 10 runs (111 atoms): 16 to 47 s each on one H100.", "the free atom in r²SCAN, in our DFT code (1 atoms): 26 s on 8 vCPUs (AMD EPYC).", "the free atom in r²SCAN+rVV10, in our DFT code (1 atoms): 33 s on 8 vCPUs (AMD EPYC).", "the free atom in PBEsol, in our DFT code (1 atoms): 16 s on 8 vCPUs (AMD EPYC).", "the free atom in HSE06, in our DFT code (1 atoms): 22 s on 8 vCPUs (AMD EPYC).", "the free atom in DD-PBE0, in our DFT code (1 atoms): 47 s on 8 vCPUs (AMD EPYC 9755).", "the guest's own crystal, relaxed in r²SCAN, in our DFT code (1 atoms): 10 s on 8 vCPUs (AMD EPYC).", "the guest's own crystal, relaxed in r²SCAN+rVV10, in our DFT code (1 atoms): 11 s on 8 vCPUs (AMD EPYC).", "the guest's own crystal, relaxed in PBEsol, in our DFT code (1 atoms): 8 s on 8 vCPUs (AMD EPYC)."]}